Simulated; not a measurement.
{"material": "amorphous Si₇₀B₁₉Zr₁₁ oxynitride with 12% N", "family": "silicate glasses and oxynitrides", "design": {"base": "Si", "second": "Zr", "second_percent": 11, "third": "B", "third_percent": 19, "fourth": null, "fourth_percent": 0, "nitrogen": 12}, "nominal_atomic_percent": {"B": 6.79, "N": 7.71, "O": 56.54, "Si": 25.03, "Zr": 3.93}, "method": "The learned potential PET-MAD-S 1.6 cooled 6 melts of about 99 atoms (starting temperature 4100 to 4500 K) at 110 to 120 K/ps, with its pressure corrected to DFT's, to 45% of their starting temperature, and then to 300 K in a few ps. r²SCAN+rVV10 then relaxed each glass's atoms and volume at 0 K. Springs kept the hot anions from pairing. So fast a quench leaves more disorder than a real glass has, and the composition may really crystallise or unmix. VASP then calculated the cells in r²SCAN+rVV10 at one k-point, without spin. A cell counts as relaxed if no force is over 0.15 eV/Å. A learned potential proposes how the ions follow a strain or a field, and directions in which it slides are pinned. That can leave one cell's modulus a fifth too high. The moduli are Voigt's averages, an upper bound. Neighbours are counted within 1.32 times the cation's usual distance to its three nearest anions, and their means are over the cations. The mean bond length averages each kind of bond's median. The formation energy is from the elements' crystals and molecules, whose runs had their own cutoff and k-meshes, with no correction. The electrons' responses are plain r²SCAN's. The spectrum is of independent electrons on a finer mesh, with the empty bands raised by HSE06's shift. Tauc's line is fitted where α is 30,000 to 200,000 per cm, and no gap is given where it ends well below the cells' lowest transitions. The index is at 633 nm, from ε∞ in a finite field, with that spectrum's dispersion.", "check_against_measurements": {"summary": "Against measurements on dense films and bulk glasses of oxides and oxynitrides, this method's mean error, and its root-mean-square error in a change, were: density 1% low and 5% (45 cases); Young's modulus 18% low and 21% (29 cases); index 1% high and 3% (34 cases); dielectric constant κ 3% low and 37% (76 cases); Tauc gap 13% low and 23% (31 cases, and 1 with no value). Over amorphous materials of all sorts, they were 1% high and 2% for 50 bond lengths, and 1% high and 13% for 53 coordination numbers. No formation energy or thermal conductivity was compared.", "properties": {"density": {"bar": "met", "least_change_taken_as_resolved": "12%"}, "Young's modulus": {"bar": "missed, with an error in a change of 21% (23% among films), against a bar of 11% and 64% for predicting no change", "least_change_taken_as_resolved": "26%"}, "refractive index": {"bar": "missed, with an error in a change of 4.1% among films, against a bar of 3.5% and 19% for predicting no change", "least_change_taken_as_resolved": "7%"}, "dielectric constant κ": {"bar": "missed, with an error in a change of 37% (45% among films), against a bar of 15% and 90% for predicting no change", "least_change_taken_as_resolved": "45%"}, "Tauc gap": {"bar": "missed, with an error in a change of 23%, against a bar of 9% and 39% for predicting no change", "least_change_taken_as_resolved": "26%"}, "mean bond length": {"bar": "missed, with an error in a change of 2.7% among films, against a bar of 2% and 22% for predicting no change", "least_change_taken_as_resolved": "4%"}, "mean coordination number": {"bar": "missed, with an error in a change of 13% (15% among films), against a bar of 10% and 69% for predicting no change", "least_change_taken_as_resolved": "17%"}}}, "caution": "Some of these results are doubtful; see the notes after them.", "density_g_per_cm3": {"mean": 2.504, "standard_error": 0.058, "cells": 6}, "youngs_modulus_gpa": {"mean": 73.155, "standard_error": 7.126, "cells": 6}, "refractive_index": {"mean": 1.586, "standard_error": 0.019, "cells": 4}, "static_dielectric_constant": {"mean": 4.997, "standard_error": 0.247, "cells": 4}, "tauc_gap_ev": {"mean": 5.218, "standard_error": 0.085, "cells": 4}, "mean_coordination": {"mean": 3.929, "standard_error": 0.035, "cells": 6}, "mean_bond_length_angstrom": {"mean": 1.66, "standard_error": 0.005, "cells": 6}, "formation_energy_ev_per_atom": {"mean": -2.681, "standard_error": 0.009, "cells": 6}, "reuss_lower_bound_on_youngs_modulus_gpa": 65.594, "neighbours": {"B": {"N": {"number": 0.475, "median_distance_angstrom": 1.414}, "O": {"number": 2.475, "median_distance_angstrom": 1.371}}, "N": {"B": {"number": 0.413, "median_distance_angstrom": 1.414}, "Si": {"number": 2.109, "median_distance_angstrom": 1.721}, "Zr": {"number": 0.391, "median_distance_angstrom": 2.219}}, "O": {"B": {"number": 0.296, "median_distance_angstrom": 1.371}, "Si": {"number": 1.493, "median_distance_angstrom": 1.623}, "Zr": {"number": 0.299, "median_distance_angstrom": 2.018}}, "Si": {"N": {"number": 0.651, "median_distance_angstrom": 1.721}, "O": {"number": 3.356, "median_distance_angstrom": 1.623}}, "Zr": {"N": {"number": 0.783, "median_distance_angstrom": 2.219}, "O": {"number": 4.348, "median_distance_angstrom": 2.018}}}, "spectrum": {"note": "Near and below the gap it includes the defect states that so fast a quench leaves.", "photon_energy_ev": [4.2, 4.7, 5.2, 5.7, 6.2, 6.7, 7.2, 7.7, 8.2], "epsilon_2": [0.0, 0.0, 0.014, 0.111, 0.167, 0.398, 0.6, 0.869, 1.073]}, "notes_on_the_results": {"known_limit": "Over the 6 cells of amorphous Si₇₀B₁₉Zr₁₁ oxynitride with 12% N, 4 of the 40 B atoms have only two neighbours. The learned potential's fast quench often leaves such atoms, so boron's coordination here, and the properties that depend on it, needn't be a real glass's.", "remarks": ["HSE06's highest filled and lowest empty levels at Γ, which may be a defect's, lie 5.36, 5.66, 5.10, 4.57 eV apart in the cells. It puts the six levels on each side of the gap 1.11 eV further apart, on average, than r²SCAN does.", "Tauc's line is fitted to the cells' mean r²SCAN spectrum of independent electrons, raised by that much, where α is 30,000 to 200,000 cm⁻¹. α first reaches 10,000 cm⁻¹ at 5.65 eV and 100,000 cm⁻¹ at 7.10 eV.", "The cells' own indices are 1.626, 1.584, 1.601, 1.533, and those cells' mean density is 2.530 g/cm³."]}, "run_times": ["melt and quench on the learned potential PET-MAD-S 1.6 (with VASP's single points, to correct its pressure), 6 runs (98 to 101 atoms): 3,990 to 5,802 s each on 4 vCPUs (Intel Xeon).", "r²SCAN+rVV10 relaxation in VASP, 6 runs (98 to 101 atoms): 298 to 869 s each on 16 vCPUs (AMD EPYC, Intel Xeon).", "r²SCAN response to a field in VASP, 4 runs (98 atoms): 903 to 2,129 s each on 16 vCPUs (AMD EPYC, Intel Xeon).", "r²SCAN response to a field in VASP (again, by damped steps, as the Born charges had missed their sum rule), 3 runs (98 atoms): 2,029 to 3,596 s each on 16 vCPUs (AMD EPYC).", "r²SCAN+rVV10 force constants in VASP, 4 runs (98 atoms): 436 to 615 s each on 16 vCPUs (AMD EPYC, Intel Xeon).", "r²SCAN+rVV10 elastic constants in VASP, 6 runs (98 to 101 atoms): 774 to 1,184 s each on 16 vCPUs (AMD EPYC, Intel Xeon).", "HSE06 levels in VASP, 4 runs (98 atoms): 137 to 241 s each on 16 vCPUs (AMD EPYC, Intel Xeon).", "r²SCAN optical spectrum in VASP, 4 runs (98 atoms): 457 to 730 s each on 16 vCPUs (AMD EPYC, Intel Xeon)."]}